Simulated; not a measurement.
{"formula": "K4GeO4", "space_group": "P2_1/c", "property": "orbital make-up of the electronic states", "method": {"name": "r²SCAN, with Löwdin's projections of the states", "program": "our DFT code", "known_error": "In our tests on 61 crystals, our DFT code and VASP agreed within 0.05 eV on a centre and 1 point on a share nine times in ten, but another choice of orbitals often changes a share by 10 to 60% of itself, and typically moves a centre by 0.1 eV, or by 0.3 for an early metal's d and 0.7 for a metal's p."}, "notes": ["Our DFT code projects the states on free atoms' orbitals, made orthogonal by Löwdin's method, and our own script averages over energy, so counts and shares are approximate.", "A shell's centre is the mean energy of the middle 80% of its filled states, over all its element's atoms, and its marks are the means around their 10% and 90% points. Its count includes its share of the bonds, so a formally empty shell has one too.", "What a shell has below the lowest energy that is counted, as in the 2s bands of N, O and F, is left out, so its count can be short.", "Energies are from the valence-band top, and states are counted down to −12 eV, or −17 for K 3p and Ge 4s. A shell may have gaps between its marks, so its centre is a mean and needn't be a level. Weight in a distant band can pull a mark far out, and the centre too.", "The shares of the highest filled and the lowest empty state are means over any states that are degenerate with them. Those within 0.3 eV can differ, since a flatter band nearby can outweigh that state.", "The remaining notes are on the crystal's structure and ground state.", "The gap in r²SCAN is typically 20 to 30% too narrow, by our tests."], "caution": "Some of these results are doubtful; see the notes after them.", "structure": {"cell": {"a": 10.436, "b": 6.548, "c": 10.475, "beta": 111.76}, "sites": [["K", "4e", 0.0599, 0.0903, 0.197], ["K", "4e", 0.1627, 0.6057, 0.0831], ["K", "4e", 0.3672, 0.6708, 0.8884], ["K", "4e", 0.4298, 0.1999, 0.7977], ["Ge", "4e", 0.2415, 0.1341, 0.9903], ["O", "4e", 0.0784, 0.2602, 0.4673], ["O", "4e", 0.2227, 0.4981, 0.3369], ["O", "4e", 0.3039, 0.5315, 0.6357], ["O", "4e", 0.362, 0.1619, 0.5186]], "relaxed_in": "r²SCAN", "starting_structure": "a measured one from the Crystallography Open Database"}, "values": {"filled_shells": {"K 3p": {"electrons_per_atom": 6.0, "centre_eV": -12.32, "lower_mark_eV": -12.7, "upper_mark_eV": -12.0}, "Ge 4s": {"electrons_per_atom": 0.5, "centre_eV": -5.51, "lower_mark_eV": -5.6, "upper_mark_eV": -5.5}, "Ge 4p": {"electrons_per_atom": 1.0, "centre_eV": -2.66, "lower_mark_eV": -2.8, "upper_mark_eV": -2.4}, "O 2p": {"electrons_per_atom": 5.2, "centre_eV": -1.06, "lower_mark_eV": -3.3, "upper_mark_eV": -0.1}}, "shares_within_0.3_eV_of_the_valence_band_top_percent": {"O 2p": 97, "the rest": 3}, "shares_within_0.3_eV_of_the_conduction_band_bottom_percent": {"O 2p": 4, "Ge 4s": 1, "the rest": 95}, "shares_of_the_highest_filled_state_percent": {"O 2p": 97, "the rest": 3}, "shares_of_the_lowest_empty_state_percent": {"O 2p": 2, "Ge 4s": 1, "the rest": 97}}, "ground_state": {"method": "r²SCAN", "program": "our DFT code", "energy_above_hull_meV_per_atom": 0, "magnetic_order": "none"}, "notes_on_the_results": {"notes": ["The highest energy at which K 3p holds most of the states is −11.82 eV, and the next band begins 6.20 eV above that.", "The rest of the states lies in shells that aren't named, such as most elements' outer s, or in no orbital, as between the atoms. At the conduction-band bottom it is so large that the named shells are a poor description. Most metals' empty p shells aren't projected on, so their neighbours' counts and shares take in part of that weight."]}, "run_times": {"this_property": ["Our DFT code, r²SCAN single point with density of states (36 atoms, 36 k-points, 324-point k-mesh for the density of states): 89 s on 16 vCPUs (AMD EPYC)."]}}